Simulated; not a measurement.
{"series": "Exchange of hydroxide, oxide or water for C₉H₇NO, to give M(VI) with 1 × 8-hydroxyquinolinate, at a net charge of −2", "what_changes": "the element M", "about": "These values are gathered from the members' own records, and the series may have further members that aren't given here. A pair of members is compared in the methods that have both. The methods disagree on it if two put it in opposite orders, each by more than any stated margin, and it's otherwise too close to tell if one is within that margin. Signs are counted likewise. A percentage is null where the mean size is within the margin. Agreement between methods doesn't show that they're right.", "quantities": [{"quantity": "log₁₀ K of exchange, with 12 outer waters", "methods_and_checks": ["Single points in def2-TZVPD and SMD water, with any CCSD(T) in a local approximation (DLPNO) and near its basis limit, on B3LYP-D4's structures and vibrations of the lowest forms that a learned potential proposed, at 25 °C. Any CCSD(T) has ωB97M-V's outer waters. All methods share their arrangements, which scatter by about 6 kJ/mol a solute, so small differences between members may be chance. We found too few measured constants of this sort to check it. As a rough guide, this is the check of our binding constants. Against 553 binding constants that were measured, or follow from measured constants, ωB97M-V's values with 12 outer waters were 2.5 powers of ten off on average (50% of their mean size), with a mean error of +1.8."], "members": [{"member": "Mo", "note": "[MoO₄]²⁻ + C₉H₇NO ⇌ [MoO₃(C₉H₆NO)(OH)]²⁻.", "ωB97M-V": 0.3, "PBE0-D3(BJ)": -3.2, "r²SCAN-D4": -0.9}, {"member": "W", "note": "[WO₄]²⁻ + C₉H₇NO ⇌ [WO₃(C₉H₆NO)(OH)]²⁻.", "ωB97M-V": 5.1, "PBE0-D3(BJ)": 2.5, "r²SCAN-D4": 4.8}], "agreement": {"margin": 0.5, "all methods": {"on_each_member's_sign": {"agree": 1, "disagree": 0, "too_close_to_tell": 1}, "on_each_pair's_order": {"agree": 1, "disagree": 0}}, "PBE0-D3(BJ) against ωB97M-V": {"on_each_member's_sign": {"agree": 1, "disagree": 0, "too_close_to_tell": 1}, "on_each_pair's_order": {"agree": 1, "disagree": 0}, "mean_difference": -3.05, "mean_absolute_difference_as_percent_of_the_mean_size": 113.0, "mean_absolute_difference_in_changes_between_members_as_percent_of_their_mean_size": 18.8}, "r²SCAN-D4 against ωB97M-V": {"on_each_member's_sign": {"agree": 1, "disagree": 0, "too_close_to_tell": 1}, "on_each_pair's_order": {"agree": 1, "disagree": 0}, "mean_difference": -0.75, "mean_absolute_difference_as_percent_of_the_mean_size": 27.8, "mean_absolute_difference_in_changes_between_members_as_percent_of_their_mean_size": 18.8}}}, {"quantity": "log₁₀ K of exchange, with no outer waters", "methods_and_checks": ["Single points in def2-TZVPD and SMD water, with any CCSD(T) in a local approximation (DLPNO) and near its basis limit, on B3LYP-D4's structures and vibrations of the lowest forms that a learned potential proposed, at 25 °C. Each species' form was chosen by ωB97M-V, allowing for outer waters, and so needn't be its lowest without them, or in another method. We found too few measured constants of this sort to check it. As a rough guide, this is the check of our binding constants. Against 553 binding constants that were measured, or follow from measured constants, ωB97M-V's values with no outer waters were 9.3 powers of ten off on average (185% of their mean size), with a mean error of +9.3."], "members": [{"member": "Mo", "note": "[MoO₄]²⁻ + C₉H₇NO ⇌ [MoO₃(C₉H₆NO)(OH)]²⁻.", "ωB97M-V": -6.3, "PBE0-D3(BJ)": -7.3, "r²SCAN-D4": -4.7, "LC-ωPBE-D3(BJ)": -6.4}, {"member": "W", "note": "[WO₄]²⁻ + C₉H₇NO ⇌ [WO₃(C₉H₆NO)(OH)]²⁻.", "ωB97M-V": -2.3, "PBE0-D3(BJ)": -3.3, "r²SCAN-D4": -1.0, "LC-ωPBE-D3(BJ)": -2.0}], "agreement": {"margin": 0.5, "all methods": {"on_each_member's_sign": {"agree": 2, "disagree": 0}, "on_each_pair's_order": {"agree": 1, "disagree": 0}}, "PBE0-D3(BJ) against ωB97M-V": {"on_each_member's_sign": {"agree": 2, "disagree": 0}, "on_each_pair's_order": {"agree": 1, "disagree": 0}, "mean_difference": -1.0, "mean_absolute_difference_as_percent_of_the_mean_size": 23.3, "mean_absolute_difference_in_changes_between_members_as_percent_of_their_mean_size": 0.0}, "r²SCAN-D4 against ωB97M-V": {"on_each_member's_sign": {"agree": 2, "disagree": 0}, "on_each_pair's_order": {"agree": 1, "disagree": 0}, "mean_difference": 1.45, "mean_absolute_difference_as_percent_of_the_mean_size": 33.7, "mean_absolute_difference_in_changes_between_members_as_percent_of_their_mean_size": 7.5}, "LC-ωPBE-D3(BJ) against ωB97M-V": {"on_each_member's_sign": {"agree": 2, "disagree": 0}, "on_each_pair's_order": {"agree": 1, "disagree": 0}, "mean_difference": 0.1, "mean_absolute_difference_as_percent_of_the_mean_size": 4.7, "mean_absolute_difference_in_changes_between_members_as_percent_of_their_mean_size": 10.0}}}, {"quantity": "the product's shortest bond from the centre to that ligand, in Å", "methods_and_checks": ["B3LYP-D4 in C-PCM water, with no outer waters. Each species' form was chosen by ωB97M-V, allowing for outer waters, and so needn't be its lowest without them, or in another method."], "members": [{"member": "Mo", "note": "In [MoO₃(C₉H₆NO)(OH)]²⁻.", "B3LYP-D4": 2.208}, {"member": "W", "note": "In [WO₃(C₉H₆NO)(OH)]²⁻.", "B3LYP-D4": 2.182}]}]}